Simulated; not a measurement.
{"formula": "Ca4AsCl5", "space_group": "C2/m", "property": "refractive index and optical absorption", "method": {"name": "r²SCAN+rVV10 by independent particles, moved to HSE06's gap, without excitons, local fields, phonons or spin–orbit coupling", "program": "dft", "known_error": "In our tests on 54 crystals with direct gaps over 1.2 eV, it missed the refractive index measured below the gap by 3% on average, while Abbe numbers were about a quarter too high, and absorption near the edge was often only half the measured."}, "notes": ["The onsets share the error of HSE06's gap. In our tests on 150 semiconductors to which it gave 1 to 4 eV, HSE06 missed the measured gap by 0.3 eV on average, and was up to about 1 eV too narrow in ionic ones.", "Coordinates of k are in the reciprocal axes of the conventional cell.", "The remaining notes are on the crystal's structure and ground state.", "The gap of a halide in r²SCAN+rVV10 is typically 25 to 35% too narrow, by our tests."], "values": {"refractive_index_at_long_wavelengths": 1.92, "electronic_permittivity": 3.68, "refractive_index_at_589_nm": 2.02, "refractive_index_at_589_nm_by_polarisation": {"at 31° from c": 1.97, "at 13° from a": 1.99, "along b": 2.08}, "birefringence_at_long_wavelengths": 0.051, "birefringence_at_589_nm": 0.113, "abbe_number": null, "onset_of_direct_absorption_at_1_per_μm_eV": 2.58, "onset_above_band_gap_eV": 0.04, "onset_of_direct_absorption_at_10_per_μm_eV": 3.82, "direct_absorption_at_589_nm_per_μm": 0, "efficiency_of_an_ideal_solar_cell_0.5_μm_thick_by_direct_absorption_percent": 10.4}, "structure": {"cell": {"a": 17.493, "b": 4.122, "c": 7.959, "beta": 107.62}, "sites": [["Ca", "4i", 0.1708, 0, 0.1241], ["Ca", "4i", 0.497, 0, 0.751], ["As", "2a", 0, 0, 0], ["Cl", "2c", 0, 0, 0.5], ["Cl", "4i", 0.3313, 0, 0.1284], ["Cl", "4i", 0.3296, 0, 0.6508]], "relaxed_in": "r²SCAN+rVV10", "starting_structure": "a calculated one from the Alexandria database"}, "ground_state": {"method": "r²SCAN+rVV10", "program": "dft", "energy_above_hull_meV_per_atom": 21, "magnetic_order": "none"}, "notes_on_the_results": {"notes": ["Every transition is moved up by 0.54 eV, which makes the least direct gap 2.58 eV, as in HSE06. The band gap in HSE06 is 2.55 eV, and without phonons nothing is absorbed between the two.", "The transition across r²SCAN+rVV10's least direct gap, at the zone-boundary point k = (1, 0, 0), is allowed: its Kane energy 2|p|²/m is 1.05 eV, as a mean over polarisations.", "Some polarisation reaches 1 per μm at 2.58 eV, and at 3.63 eV all of them do, a spread of 1.05 eV. The first polarisation lies along b and the last perpendicular to the bc plane, 90° apart.", "Up to 10 eV, the mean ε₂, smoothed by 0.1 eV, has 5 peaks, of which the lowest in energy and the most prominent are 0.53 at 2.8 eV, 2.8 at 4.3 eV, 2.6 at 6.6 eV and 3.8 at 8.4 eV.", "The mean index rises by 0.1727 from 656 to 486 nm, for an Abbe number of 5.9, which doesn't count, since the crystal absorbs at or near those wavelengths.", "Sunlight (AM1.5G) offers 5.6 mA/cm² above the band gap of 2.55 eV, of which a film 500 nm thick on a mirror, with no reflection at its front, absorbs 5.1. With only the radiative loss of a perfect absorber with that gap, a film's efficiency would be 10.4%."]}, "run_times": {"this_property": ["HSE06 single point with band energies (10 atoms, 36 k-points, bands at 3 k-points): 18 s on 16 vCPUs (Intel Xeon).", "r²SCAN+rVV10 single point with independent-particle optics (10 atoms, 80 k-points, 40-point k-mesh for the optics, 115 bands, k·p interpolation between the k-points): 2.2 min on 4 vCPUs (Intel Xeon).", "r²SCAN+rVV10 single point with independent-particle optics (10 atoms, 80 k-points, 1 k-point for the optics, 39 empty bands): 67 s on 4 vCPUs (Intel Xeon).", "Together these used 18 vCPU-minutes."]}}